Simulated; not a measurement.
{"formula": "Cr2AlC", "space_group": "P6_3/mmc", "property": "the elastic constants, and the bulk, shear and Young's moduli", "method": {"name": "small strains, starting from the crystal as relaxed in r²SCAN", "program": "VASP 6.6.1", "run_in": "r²SCAN", "as_run": ["VASP strained the relaxed crystal, in r²SCAN."], "in_general": "The cell is strained slightly along each independent direction, its atoms are relaxed, and the elastic constants are read from the stresses, in the ground state's own method and magnetic order. The moduli are Hill's means for a dense polycrystal at 0 K. They say how a perfect crystal gives at first, and nothing of when it yields or breaks. Our DFT code, VASP or ABINIT gives the forces and stresses, and our own scripts fit the constants to them. Outside our DFT code they also relax the atoms, and they correct VASP's stress for its cutoff."}, "notes": ["VASP strained the relaxed crystal, in r²SCAN."], "values": {"bulk_modulus_in_GPa": 168, "shear_modulus_in_GPa": 134, "Young's_modulus_in_GPa": 317}, "structure": {"cell": {"a": 2.853, "c": 12.796}, "sites": [["Cr", "4f", "1/3", "2/3", 0.5858], ["Al", "2c", "1/3", "2/3", 0.25], ["C", "2a", 0, 0, 0]], "relaxed_in": "r²SCAN", "starting_structure": "a calculated one from the Materials Project"}, "notes_on_the_results": {"notes": ["Elastic constants in GPa (atoms relaxed under strains of about 2%, x along a and y in the plane of a and b, averaged over magnetic domains): C₁₁ = 349, C₁₂ = 68.3, C₁₃ = 83.5, C₃₃ = 346, C₄₄ = 129.", "A polycrystal, by Hill's mean: bulk modulus 168 GPa, shear modulus 134 GPa, Young's modulus 317 GPa, Poisson's ratio 0.19."]}, "run_times": {"this_calculation": ["The learned potential PET-OMat, finite-difference Hessian to precondition DFT's relaxation, 7 runs (16 atoms): 10 to 12 s each on 4 vCPUs (Intel Xeon), summing to 75 s.", "VASP, r²SCAN relaxation in a fixed cell for the elastic constants, 7 runs (16 atoms, 1,200 k-points, spin-polarised): from 63 min (2 steps) to 4.1 h (3 steps) on 32 vCPUs, summing to 18 h.", "Together these used 575 vCPU-hours."]}}